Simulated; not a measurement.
{"formula": "AgPdCl4", "space_group": "P-1", "property": "refractive index and optical absorption", "method": {"name": "r²SCAN+rVV10 by independent particles, moved to HSE06's gap, without excitons, local fields, phonons or spin–orbit coupling", "program": "dft", "known_error": "We have no test on magnets, and in our tests on 54 other crystals with direct gaps over 1.2 eV, it missed the refractive index measured below the gap by 3% on average."}, "notes": ["The onsets share the error of HSE06's gap. We have no test on such magnets, and in our tests on 44 magnetic insulators of 3d metals HSE06 missed the measured gap by 0.7 eV on average.", "The remaining notes are on the crystal's structure and ground state.", "Without a U, the gap in r²SCAN+rVV10 of a compound with moments on an open d shell can be several times too narrow.", "r²SCAN+rVV10 can choose the wrong magnetic order, or give one to a crystal that really has none."], "caution": "Some of these results are doubtful; see the notes after them.", "structure": {"cell": {"a": 3.873, "b": 7.83, "c": 9.462, "alpha": 79.92, "beta": 83.92, "gamma": 79.96}, "sites": [["Ag", "2i", 0.0877, 0.2661, 0.2457], ["Pd", "1a", 0, 0, 0], ["Pd", "1h", 0.5, 0.5, 0.5], ["Cl", "2i", 0.2611, 0.7193, 0.9648], ["Cl", "2i", 0.1941, 0.4369, 0.7198], ["Cl", "2i", 0.2072, 0.9508, 0.2251], ["Cl", "2i", 0.4448, 0.2261, 0.4541]], "relaxed_in": "r²SCAN+rVV10", "starting_structure": "a calculated one from the Alexandria database"}, "values": {"refractive_index_at_long_wavelengths": 2.72, "electronic_permittivity": 7.38, "refractive_index_at_589_nm": 1.76, "refractive_index_at_589_nm_by_polarisation": {"at 35° from b": 1.55, "at 46° from a": 1.9, "another way at 46° from a": 2.1}, "birefringence_at_long_wavelengths": 1.27, "birefringence_at_589_nm": 0.549, "abbe_number": null, "onset_of_direct_absorption_at_1_per_μm_eV": 1.36, "onset_above_band_gap_eV": 0.11, "onset_of_direct_absorption_at_10_per_μm_eV": 1.48, "direct_absorption_at_589_nm_per_μm": 17, "efficiency_of_an_ideal_solar_cell_0.5_μm_thick_by_direct_absorption_percent": 30.3}, "ground_state": {"method": "r²SCAN+rVV10", "program": "dft", "energy_above_hull_meV_per_atom": 50, "magnetic_order": "antiferromagnetic"}, "notes_on_the_results": {"notes": ["Every transition is moved up by 1.04 eV, which makes the least direct gap 1.35 eV, as in HSE06. The band gap in HSE06 is 1.25 eV, and without phonons nothing is absorbed between the two.", "The transition across r²SCAN+rVV10's least direct gap is forbidden or nearly so: its Kane energy 2|p|²/m is under 0.01 eV. No transition at that point up to 3.0 eV higher has a mean Kane energy of 1 eV.", "Some polarisation reaches 1 per μm at 1.35 eV, and at 1.46 eV all of them do, a spread of 0.11 eV. The first polarisation lies at 36° from c and the last at 45° from a, 88° apart.", "Up to 8 eV, the mean ε₂, smoothed by 0.1 eV, has peaks of 16 at 1.6 eV, 3.5 at 3.0 eV and 5.1 at 5.1 eV.", "Light of 589 nm lies above the direct gap, so the index there is the real part of a complex one, which we haven't tested and which can change fast with the wavelength. The mean index rises by 1.0613 from 656 to 486 nm, for an Abbe number of 0.7, which doesn't count, since the crystal absorbs at or near those wavelengths.", "Sunlight (AM1.5G) offers 37.4 mA/cm² above the band gap of 1.25 eV, of which a film 500 nm thick on a mirror, with no reflection at its front, absorbs 34.4 by direct transitions. With only the radiative loss of a perfect absorber with that gap, a film's efficiency would be 30.3%. That is as uncertain as the absorption near the edge.", "The shift exceeds the gap that it corrects, so the strength of the absorption near the edge is uncertain. Where that absorption is strong, the index is uncertain too, even at long wavelengths. In a magnet one shift for all transitions is crude, and those within an ion's own shell, which colour many such crystals, are missing. Local fields would lower the index and the absorption most for light polarised perpendicular to its layers. In our tests on four layered semiconductors, that index less the one within the layers was 0.2 to 0.6 too high, so a large birefringence may be half the real one, and a small one many times too small or of the wrong sign.", "The remaining notes are on the crystal's structure and ground state.", "The crystal's relaxation moved far from the starting structure."]}, "run_times": {"this_property": ["HSE06 single point with band energies (24 atoms, 18 k-points, bands at 9 k-points, spin-polarised): 2.1 min on 32 vCPUs (Intel Xeon).", "r²SCAN+rVV10 single point with independent-particle optics (24 atoms, 200 k-points, 100-point k-mesh for the optics, 253 bands, k·p interpolation between the k-points, spin-polarised): 5.5 min on 16 vCPUs (Intel Xeon).", "r²SCAN+rVV10 single point with independent-particle optics (24 atoms, 200 k-points, 1 k-point for the optics, 50 empty bands, spin-polarised): 2.7 min on 16 vCPUs (Intel Xeon).", "Together these used 3.3 vCPU-hours."]}}